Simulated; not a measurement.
{"formula": "Fe4InSb12", "space_group": "Im-3", "property": "electric field gradients and quadrupole couplings", "method": {"name": "r²SCAN", "program": "dft", "known_error": "In our tests on 74 crystals, none a known magnet or with a U, 83 quadrupole couplings lay typically 10% from the measured ones, but small ones can be far off, and in four salts with nearly degenerate d orbitals Fe's Mössbauer splittings were mostly 1.6 to 3 times too large."}, "notes": ["The gradients are for atoms at rest. Vzz is the tensor's principal value of largest size. A coupling is the size of eQVzz/h, for the isotope's tabulated quadrupole moment Q (Stone, IAEA, INDC(NDS)-0833, 2021).", "Spin–orbit coupling is left out, which can move the gradients at and beside In and Sb. In our tests it moved some heavy elements' by next to nothing, and Bi's in Bi₂Se₃ by over half.", "The gradients are those of the magnetic state, whose order, uneven filling of the orbitals or slight distortion can give a site a gradient or an asymmetry that the structure's symmetry forbids. Where it makes a site's atoms differ, the largest is given. An NQR line leaves out the hyperfine field of that order, which would split it.", "The remaining notes are on the crystal's structure and ground state.", "r²SCAN puts the magnetic metals Cr, Fe and Co too low in energy beside many of their compounds, so one that has been made can seem unstable, most of all where that element is among its competing phases.", "r²SCAN can give a metal moments that are too large, or that the real one lacks, and can choose the wrong order."], "caution": "Some of these results are doubtful; see the notes after them.", "structure": {"cell": {"a": 9.246}, "sites": [["Fe", "8c", 0.25, 0.25, 0.25], ["In", "2a", 0, 0, 0], ["Sb", "24g", 0, 0.1583, 0.3383]], "relaxed_in": "r²SCAN", "starting_structure": "a calculated one from the Alexandria database"}, "values": {"sites": {"Fe": {"Vzz_1e21_V_per_m2": 5.95, "asymmetry": 0.0}, "In": {"Vzz_1e21_V_per_m2": 0.0}, "Sb": {"Vzz_1e21_V_per_m2": -18.8, "asymmetry": 0.62, "Vzz_axis": "along ⟨100⟩", "isotope": "121Sb", "quadrupole_coupling_size_MHz": 247, "highest_NQR_line_MHz": 69.6}}}, "ground_state": {"method": "r²SCAN", "program": "dft", "energy_above_hull_meV_per_atom": 78, "magnetic_order": "antiferromagnetic"}, "notes_on_the_results": {"notes": ["By Löwdin's projections, Sb's p orbital along the axis of Vzz holds 1.23 electrons, and the two across it 1.05 each on average. These counts move charge from anions to cations, so they compare only between sites with like neighbours, and to about 0.03 electron. In our tests an imbalance of under 0.2 electron followed the gradient poorly.", "At Fe, a coarser mesh of k-points may change the gradient by up to a quarter, or by 0.04 × 10²¹ V/m² where it is small."]}, "run_times": {"this_property": ["r²SCAN single point with electric field gradients, 2 runs (34 atoms, spin-polarised): 43 s (5×5×5 k-mesh) and 72 s (128 k-points) on 16 vCPUs (AMD EPYC).", "r²SCAN single point (34 atoms, 108 k-points, spin-polarised): 87 s on 16 vCPUs (AMD EPYC).", "Together these used 54 vCPU-minutes."]}}